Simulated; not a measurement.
{"formula": "GdYB8", "space_group": "Cmmm", "property": "relaxed structure and formation energy", "method": {"name": "r²SCAN", "program": "dft", "known_error": "On alloys and other crystals with few anions or none in our tests, it missed measured formation enthalpies by 0.05 eV per atom and volumes by 1.5% on average. Its competing phases and elements may have used any of our builds. Put on one zero, their energies agreed within 0.13 meV per atom in nine of ten, but about one magnetic run in fifty ended in another state."}, "notes": ["A learned potential took the relaxation's first steps, and DFT finished it. No distortion of lower symmetry was looked for, except any that an order of spins or orbitals brings, so the crystal may be unstable against one.", "The hull is built from a list of measured and predicted phases of these elements, in the same method. Most of those were relaxed by a learned potential and then loosely by DFT, which in a few left the potential's cell as it was.", "In our tests the cohesive energies of 22 transition metals missed by 0.4 eV per atom on average, and a compound carries its elements' errors in proportion.", "The states at the Fermi level are averaged over about 0.1 eV.", "A label such as B1 counts that element's sites, in the structure's order.", "Our list of phases has no other structure of this formula, so none was compared.", "r²SCAN can choose the wrong magnetic order in a metal."], "values": {"formation_energy_eV_per_atom": -0.653, "energy_above_hull_meV_per_atom": 0, "cohesive_energy_eV_per_atom": 6.42, "band_gap_eV": 0.0, "states_at_fermi_level_per_eV_per_atom": 0.1, "unenhanced_sommerfeld_coefficient_mJ_per_K2_per_mol_of_atoms": 0.23, "density_g_per_cm3": 5.41, "volume_Å3_per_atom": 10.22, "magnetic_order": "antiferromagnetic", "kind_of_order_is_decided_in_this_method": true, "net_moment_μB_per_formula_unit": 0.0, "dimensions_of_bonding": 3, "is_polar": false, "nearest_neighbours_Å": {"B–B": 1.64, "Y–B": 2.73, "Gd–B": 2.74}, "neighbours": {"Gd": "18 B at 2.74 to 3.06 Å, 1 Gd at 3.67 Å and 4 Y (2 at 3.68 and 2 at 3.70 Å)", "Y": "18 B at 2.73 to 3.08 Å, 1 Y at 3.67 Å and 4 Gd (2 at 3.68 and 2 at 3.70 Å)", "B1": "3 B (2 at 1.72 and 1 at 1.76 Å), 4 Y at 2.86 Å and 2 Gd at 3.06 Å", "B2": "3 B (2 at 1.72 and 1 at 1.76 Å), 4 Gd at 2.86 Å and 2 Y at 3.08 Å", "B3": "5 B (1 at 1.64 and 4 at 1.75 Å), 2 Y at 2.73 Å and 2 Gd at 2.74 Å", "B4 and B5": "5 B at 1.72 to 1.81 Å, 2 Gd at 2.75 to 2.83 Å and 2 Y at 2.74 to 2.83 Å"}, "lowest_mixture_of_other_formulas": [{"formula": "GdB4", "space_group": "P4/mbm", "share_of_atoms": 0.5, "formation_energy_eV_per_atom": -0.646, "structure_is_from": "the Materials Project"}, {"formula": "YB4", "space_group": "P4/mbm", "share_of_atoms": 0.5, "formation_energy_eV_per_atom": -0.66, "structure_is_from": "the Materials Project"}], "energy_above_that_mixture_meV_per_atom": 0}, "structure": {"cell": {"a": 10.043, "b": 10.094, "c": 4.031}, "sites": [["Gd", "4g", 0.1827, 0, 0], ["Y", "4i", 0, 0.3181, 0], ["B", "4h", 0.4124, 0, 0.5], ["B", "4j", 0, 0.0872, 0.5], ["B", "8m", 0.25, 0.25, 0.2033], ["B", "8q", 0.1427, 0.1817, 0.5], ["B", "8q", 0.1813, 0.3568, 0.5]], "relaxed_in": "r²SCAN", "before_relaxation": {"source": "a guess, made by putting other elements into another crystal's structure, and relaxing or resizing it with learned potentials", "space_group": "Cmmm", "cell": {"a": 10.05, "b": 10.096, "c": 4.029}, "sites": [["Gd", "4g", 0.1835, 0, 0], ["Y", "4i", 0, 0.317, 0], ["B", "4h", 0.4125, 0, 0.5], ["B", "4j", 0, 0.0872, 0.5], ["B", "8m", 0.25, 0.25, 0.203], ["B", "8q", 0.1426, 0.1817, 0.5], ["B", "8q", 0.181, 0.3567, 0.5]]}}, "notes_on_the_results": {"notes": ["The formation energy is relative to ferromagnetic hcp Gd, hcp Y (ferromagnetic in r²SCAN, unlike the real metal; the moments lower that metal by about 40 meV per Y atom) and α-rhombohedral B.", "The relaxed crystal is itself among the listed phases, one built by analogy with a form of CeThB₈.", "Its electrons could fill whole bands, but these overlap the next by at least 0.74 eV."]}, "run_times": {"relaxation_and_ground_state": ["The learned potential PET-OMat, first guess at the structure, which DFT may not use (20 atoms): 10 s on 4 vCPUs (AMD EPYC).", "r²SCAN single point (20 atoms, 48 k-points, spin-polarised): 16 s on 4 vCPUs (Intel Xeon).", "r²SCAN single point, 16 runs (spin-polarised): from 6 s (20 atoms, 224 k-points, light settings) to 1.7 min (40 atoms, 128 k-points, light settings) on 16 vCPUs, summing to 8.2 min.", "r²SCAN relaxation (20 atoms, 180 k-points, spin-polarised, 6 steps): 25 s on 16 vCPUs (Intel Xeon).", "r²SCAN single point with band energies (20 atoms, 400 k-points, bands at 185 k-points, spin-polarised): 32 s on 16 vCPUs (Intel Xeon).", "Together these used 2.5 vCPU-hours."]}}